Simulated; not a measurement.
{"formula": "Ba2MnNbO6", "space_group": "I4/mmm", "property": "relaxed structure and formation energy", "method": {"name": "r²SCAN+U (U = 1.7 eV on Mn)", "program": "dft", "known_error": "On oxides and halides with a U in our tests, it missed measured formation enthalpies by 0.03 eV per atom and volumes by 1% on average. Its competing phases and elements may have used any of our builds. Put on one zero, their energies agreed within 0.13 meV per atom in nine of ten, but about one magnetic run in fifty ended in another state."}, "notes": ["A learned potential took the relaxation's first steps, and DFT finished it. No distortion of lower symmetry was looked for, except any that an order of spins or orbitals brings, so the crystal may be unstable against one.", "The hull is built from a list of measured and predicted phases of these elements, in the same method. Most of those were relaxed by a learned potential and then loosely by DFT, which in a few left the potential's cell as it was.", "The energies of the metals with a U, and of O₂, F₂ and Cl₂, each have a shift that is fitted to measured formation enthalpies.", "A label such as O1 counts that element's sites, in the structure's order.", "The formation energy is relative to bcc Ba, Mn's fitted energy, bcc Nb and O₂'s fitted energy.", "The relaxed crystal is itself among the listed phases, one from the Materials Project.", "Its gap is called direct or indirect in the zone of the magnetic cell, which is twice as large as the crystal's primitive cell and folds its bands.", "In our tests on oxides, the gap in r²SCAN with a U missed measured ones by 0.5 eV on average, and was about as often too wide as too narrow.", "r²SCAN+U can choose the wrong magnetic order, or give one to a crystal that really has none."], "caution": "Some of these results are doubtful; see the notes after them.", "values": {"formation_energy_eV_per_atom": -3.006, "energy_above_hull_meV_per_atom": 1, "band_gap_eV": 0.98, "gap_is_direct": false, "least_direct_gap_eV": 1.31, "density_g_per_cm3": 6.39, "volume_Å3_per_atom": 13.47, "magnetic_order": "antiferromagnetic", "kind_of_order_is_decided_in_this_method": true, "net_moment_μB_per_formula_unit": 0.0, "dimensions_of_bonding": 3, "is_polar": false, "nearest_neighbours_Å": {"Mn–O": 1.95, "Nb–O": 1.97, "Ba–O": 2.81}, "neighbours": {"Ba": "12 O (4 at 2.81 and 8 at 2.92 Å) [BaO₁₂ cuboctahedron]", "Mn": "6 O (4 at 1.95 and 2 at 2.33 Å) [MnO₆ octahedron, uneven bonds]", "Nb": "6 O (2 at 1.97 and 4 at 2.01 Å) [NbO₆ octahedron]", "O1": "1 Nb at 1.97 Å, 1 Mn at 2.33 Å (Nb–O–Mn 180°) and 4 Ba at 2.81 Å", "O2": "1 Mn at 1.95 Å, 1 Nb at 2.01 Å (Mn–O–Nb 180°) and 4 Ba at 2.92 Å"}, "shortest_distances_of_other_pairs_Å": {"Ba–Mn": 3.53, "Ba–Nb": 3.53, "Ba–Ba": 3.96, "Mn–Nb": 3.96}, "lowest_mixture_of_other_formulas": [{"formula": "Ba3MnNb2O9", "space_group": "P-3m1", "share_of_atoms": 0.75, "formation_energy_eV_per_atom": -3.163}, {"formula": "BaMnO3", "space_group": "P6_3mc", "share_of_atoms": 0.25, "formation_energy_eV_per_atom": -2.539, "structure_is_from": "the Materials Project"}], "energy_above_that_mixture_meV_per_atom": 1}, "structure": {"cell": {"a": 5.6, "c": 8.588}, "sites": [["Ba", "4d", 0, 0.5, 0.25], ["Mn", "2a", 0, 0, 0], ["Nb", "2b", 0, 0, 0.5], ["O", "4e", 0, 0, 0.2709], ["O", "8h", 0.2458, 0.2458, 0]], "relaxed_in": "r²SCAN+U (U = 1.7 eV on Mn)", "before_relaxation": {"source": "a calculated one from the Materials Project", "space_group": "I4/mmm", "cell": {"a": 5.683, "c": 8.678}, "sites": [["Ba", "4d", 0, 0.5, 0.25], ["Mn", "2a", 0, 0, 0], ["Nb", "2b", 0, 0, 0.5], ["O", "4e", 0, 0, 0.2691], ["O", "8h", 0.2458, 0.2458, 0]]}}, "notes_on_the_results": {"notes": ["Through its 12 O, Ba shares faces with 6 Ba, 4 Mn and 4 Nb, and corners with 12 Ba. Through its 6 O, Mn shares faces with 8 Ba, and corners with 6 Nb. Through its 6 O, Nb shares faces with 8 Ba, and corners with 6 Mn.", "Another structure of this formula, one from the Materials Project in space group Pnma, lies 1 meV per atom below the crystal, which counts as a tie, and has nearly the same volume.", "Occupations of the d shells' natural orbitals, out of 1 for each spin, with U = 1.7 eV on Mn: Mn, majority 0.99 × 3, 0.98, 0.44 and minority 0.24, 0.13, 0.10, 0.08, 0.07.", "The electrons with a U may settle in several states, and this is the lowest that a search found in this cell."]}, "run_times": {"relaxation_and_ground_state": ["The learned potential PET-OMat, first guess at the structure, which DFT may not use (10 atoms): 16 s on 4 vCPUs (AMD EPYC).", "r²SCAN+U single point, 11 runs (spin-polarised): from 10 s (10 atoms, 75 k-points) to 29 s (20 atoms, 64 k-points, light settings) on 4 vCPUs (AMD EPYC), summing to 3.5 min.", "r²SCAN+U single point, 2 runs (20 atoms, spin-polarised): 12 s (64 k-points, light settings) and 17 s (216 k-points) on 16 vCPUs (AMD EPYC).", "r²SCAN+U search for the lowest filling of the orbitals, 2 runs (spin-polarised, light settings): 7 s (10 atoms, 16 k-points) and 10 s (20 atoms, 8 k-points) on 4 vCPUs (AMD EPYC).", "r²SCAN+U relaxation (10 atoms, 5×5×5 k-mesh, spin-polarised, 5 steps): 21 s on 4 vCPUs (AMD EPYC).", "r²SCAN+U single point with band energies, 3 runs (20 atoms, 216 k-points, spin-polarised): from 22 s (bands at 43 k-points) to 28 s (bands at 54 k-points) on 16 vCPUs (AMD EPYC), summing to 75 s.", "Together these used 45 vCPU-minutes."]}}